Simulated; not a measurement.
{"formula": "NbVO4", "space_group": "I4_1md", "property": "surface energy and band edges", "of": {"face": "(1 1 0)", "termination": "2 O, with NbV at 0.94 Å beneath it as cut"}, "method": {"name": "r²SCAN+U (U = 1 eV on V) on a slab, with HSE06 for the band edges that are marked so", "program": "dft", "known_error": "Magnets with a gap are untested, and on ten faces of other crystals ionisation energies were on average 0.8 eV too low in r²SCAN and 0.4 eV off in HSE06, and up to 1.7 and 1.1 too low. No slab in those tests had a U."}, "notes": ["The slab was started in the crystal's magnetic order, and no other was tried at the face.", "The band edges are the crystal's own, and leave out the face's states in the gap.", "The moments are sizes, for each element's outermost atoms, however deep those lie. Each is within a sphere whose radius is about 0.4 of its atom's shortest bond, so a change in that bond at the face changes the value by that alone.", "The cut breaks 7.0 Nb–O (2.00 Å) and 7.0 V–O (1.98 Å) bonds per nm², for the two new faces together.", "The slab is bare and stoichiometric. A learned potential (PET-OMat) chose its cut and starting positions, from which r²SCAN+U relaxed it, with its middle held. A reconstruction may have been missed.", "The remaining notes are on the crystal's structure and ground state.", "In our tests on oxides, the gap in r²SCAN with a U missed measured ones by 0.5 eV on average, and was about as often too wide as too narrow.", "r²SCAN+U can choose the wrong magnetic order, or give one to a crystal that really has none."], "caution": "Some of these results are doubtful; see the notes after them.", "structure": {"cell": {"a": 6.623, "c": 6.068}, "sites": [["Nb", "4a", 0, 0, 0], ["V", "4a", 0, 0, 0.4876], ["O", "8b", 0, 0.2984, 0.4788], ["O", "8b", 0, 0.302, 0.99]], "relaxed_in": "r²SCAN+U (U = 1 eV on V)", "starting_structure": "a guess, made by putting other elements into another crystal's structure, and relaxing or resizing it with learned potentials", "slab": {"atoms": 60, "thickness_A": 23.4, "surface_cell": {"a": 5.58, "b": 5.58, "gamma": 114.1}}}, "values": {"surface_energy_J_per_m2": 1.14, "ionisation_energy_eV": 6.31, "electron_affinity_eV": 5.2, "ionisation_energy_hse06_eV": 7.26, "electron_affinity_hse06_eV": 4.87, "gap_at_face_eV": 0.94, "filled_surface_states_above_valence_top_eV": 0.17, "tensile_surface_stress_averaged_over_directions_N_per_m": 0.4, "outer_atoms_move_out_from_slab_middle_A": {"O": {"least": 0.02, "greatest": 0.12}}, "moment_within_spheres_of_topmost_atoms_μB": {"V": 1.48}, "their_moment_within_spheres_in_the_crystal_μB": {"V": 1.52}}, "ground_state": {"method": "r²SCAN+U", "program": "dft", "energy_above_hull_meV_per_atom": 5, "magnetic_order": "ferromagnetic"}, "notes_on_the_results": {"notes": ["In HSE06 the crystal and the slab may have their open shells in different states, so its band edges are less sure.", "In the slab's middle, the orbitals that have a U started from the crystal's own filling. Near its faces they went on from a thinner slab's, which had started from that too. The free atoms were slightly shaken. Some or all of the outer V ions ended in another filling than the crystal's. The outer ions' other fillings weren't searched, and one may lie lower.", "The remaining notes are on the crystal's structure and ground state.", "The crystal lies 5 meV per atom above another structure of this formula, one from OQMD in space group C2/m."]}, "run_times": {"this_property": ["The learned potential PET-OMat, first guess at the structure, which DFT may not use (12 atoms): 10 s on 4 vCPUs (AMD EPYC).", "The learned potential PET-OMat, screening and relaxations of candidate slabs, 3 runs (at most 96 atoms): from 68 s (1 face) to 5.7 min (13 faces) on 16 vCPUs (AMD EPYC), summing to 8.2 min.", "r²SCAN+U relaxation in a fixed cell, 11 runs (spin-polarised): from 19 s (12 atoms, 96 k-points, 5 steps) to 10 min (96 atoms, 12 k-points, cell with vacuum, 10 steps) on 16 vCPUs (AMD EPYC), summing to 29 min.", "r²SCAN+U single point, 5 runs (12 atoms, spin-polarised): from 11 s (128 k-points) to 67 s (255 k-points) on 4 vCPUs (AMD EPYC), summing to 2.9 min.", "r²SCAN+U single point, 11 runs (spin-polarised): from 22 s (36 atoms, 9 k-points, cell with vacuum) to 7.1 min (96 atoms, 8 k-points, cell with vacuum) on 16 vCPUs (AMD EPYC), summing to 22 min.", "r²SCAN+U single point (96 atoms, 45 k-points, spin-polarised, cell with vacuum): 52 min on 32 vCPUs (Intel Xeon).", "r²SCAN+U single point with band energies, 3 runs (spin-polarised, cell with vacuum): from 3.0 min (60 atoms, 16 k-points, bands at 38 k-points) to 5.0 min (72 atoms, 25 k-points, bands at 20 k-points) on 16 vCPUs (AMD EPYC), summing to 13 min.", "r²SCAN+U single point with band energies (12 atoms, 4×4×4 k-mesh, bands at 1 k-point, spin-polarised): 8 s on 4 vCPUs (AMD EPYC).", "HSE06 single point with band energies (12 atoms, 4×4×4 k-mesh, bands at 8 k-points, spin-polarised): 52 s on 16 vCPUs (Intel Xeon).", "HSE06 single point, 2 runs (9 k-points, spin-polarised, cell with vacuum): 16 min (36 atoms) and 3.2 h (48 atoms) on 16 vCPUs (AMD EPYC).", "HSE06 single point, with its SCF unconverged (60 atoms, 6 k-points, spin-polarised, cell with vacuum): 9.2 min on 16 vCPUs (AMD EPYC).", "HSE06 single point, unfinished (60 atoms, 6 k-points, spin-polarised, cell with vacuum): 6.3 h on 16 vCPUs (AMD EPYC).", "Together these used 205 vCPU-hours.", "These runs were for 3 cuts of its faces together."]}}